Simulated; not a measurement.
{"formula": "Ag2Zn9Ga", "space_group": "P4/mmm", "property": "orbital make-up of the electronic states", "method": {"name": "r²SCAN, with Löwdin's projections of the states", "program": "our DFT code", "known_error": "In our tests on 61 crystals, our DFT code and VASP agreed within 0.05 eV on a centre and 1 point on a share nine times in ten, but another choice of orbitals often changes a share by 10 to 60% of itself, and typically moves a centre by 0.1 eV, or by 0.3 for an early metal's d and 0.7 for a metal's p."}, "notes": ["Our DFT code projects the states on free atoms' orbitals, made orthogonal by Löwdin's method, and our own script averages over energy, so counts and shares are approximate.", "A shell's centre is the mean energy of the middle 80% of its filled states, over all its element's atoms, and its marks are the means around their 10% and 90% points. Its count includes its share of the bonds, so a formally empty shell has one too.", "In our tests against measurement (in arXiv:1505.05245 and arXiv:2007.11150), r²SCAN put the d states of Zn and Cd 1.6 to 3.2 eV too high.", "Energies are from the Fermi level, and states are counted down to −12 eV, or −17 for Zn 3d, Ga 4s and Ga 4p. A shell may have gaps between its marks, so its centre is a mean and needn't be a level. Weight in a distant band can pull a mark far out, and the centre too.", "Densities of states are of both spins, and are converged to about 5%, except beside narrow peaks and in dips. Those at the Fermi level are averaged over about 0.1 eV, so beside a steep edge they take in its tail."], "caution": "Some of these results are doubtful; see the notes after them.", "values": {"filled_shells": {"Ag 4d": {"electrons_per_atom": 9.8, "centre_eV": -5.7, "lower_mark_eV": -7.3, "upper_mark_eV": -4.7}, "Zn 3d": {"electrons_per_atom": 10.0, "centre_eV": -7.96, "lower_mark_eV": -8.5, "upper_mark_eV": -7.4}, "Ga 4s": {"electrons_per_atom": 1.7, "centre_eV": -6.63, "lower_mark_eV": -10.4, "upper_mark_eV": -1.8}, "Ga 4p": {"electrons_per_atom": 3.4, "centre_eV": -4.15, "lower_mark_eV": -8.7, "upper_mark_eV": -0.9}}, "states_at_the_fermi_level_per_eV_per_atom": 0.29, "mean_states_per_eV_per_atom_in_ranges_from_the_fermi_level": {"−1.5 to 0 eV": 0.26, "−0.3 to 0 eV": 0.29, "0 to 0.3 eV": 0.29, "0 to 1.5 eV": 0.28}, "shares_at_the_fermi_level_percent": {"Ga 4p": 9, "Ag 4d": 3, "Ga 4s": 2, "Zn 3d": 2, "the rest": 83}, "states_at_the_fermi_level_per_eV_per_atom_of_its_element": {"Ag 4d": 0.055, "Zn 3d": 0.009, "Ga 4s": 0.084, "Ga 4p": 0.31}}, "structure": {"cell": {"a": 3.874, "c": 11.949}, "sites": [["Ag", "2g", 0, 0, 0.3313], ["Zn", "1c", 0.5, 0.5, 0], ["Zn", "2e", 0, 0.5, 0.5], ["Zn", "2h", 0.5, 0.5, 0.3367], ["Zn", "4i", 0, 0.5, 0.1653], ["Ga", "1a", 0, 0, 0]], "relaxed_in": "r²SCAN", "starting_structure": "a calculated one from the Alexandria database"}, "ground_state": {"method": "r²SCAN", "program": "our DFT code", "energy_above_hull_meV_per_atom": 64, "magnetic_order": "none"}, "notes_on_the_results": {"notes": ["Within 1.5 eV of the Fermi level the density of states, per eV and atom and averaged over about 0.1 eV, is highest (0.30) at +0.35 eV. Within 1.5 eV of the Fermi level it is lowest (0.23) at −0.90 eV.", "The rest of the states lies in shells that aren't named, such as most elements' outer s, or in no orbital, as between the atoms. At the Fermi level it is so large that the named shells are a poor description. Most metals' empty p shells aren't projected on, so their neighbours' counts and shares take in part of that weight."]}, "run_times": {"this_property": ["Our DFT code, r²SCAN single point with density of states (12 atoms, 243 k-points, 1,734-point k-mesh for the density of states): 28 s on 16 vCPUs (Intel Xeon)."]}}